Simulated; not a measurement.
{"material": "amorphous SiO₂/largely crystalline HfO₂ with an oxide layer of 75% Cs and 25% Mg", "family": "dipole layers between amorphous silica and largely crystalline hafnia", "design": {"dopant": "Cs", "codopant": "Mg", "share": 25}, "added_cations_1e14_per_cm2": {"Cs": 5.44, "Mg": 1.81}, "method": "Learned potentials made this structure. NEP89 quenched the two films, and PET-MAD relaxed them, and then, with every mass set to 25 u, melted the middle of the stack at 5000 K, held it at 3200 K for 4.5 ps, cooled it to 1400 K in 9 ps and then to 100 K, and relaxed it. r²SCAN at 500 eV (PAW, Γ point, dipole correction) then relaxed it for up to 12 steps, towards 0.12 eV/Å. Atoms tagged 0 stayed where the potentials put them, and those tagged 2 moved as one body. The undoped stacks' and crystalline oxides' values were calculated beforehand in the DFT code, with the same PAW files. A threshold shift is the vacuum step of a blank, which is the same stack with a layer of HfO₂, less this stack's.", "check_against_measurements": "This method missed its check: for six elements, differences between mean shifts were 0.32 V off, where 0.25 was allowed and predicting no change gives 0.44. That supports a large change's direction, and not its size. The other quantities are unchecked. No measured shift was compared for Cs.", "limits": "There is no silicon channel, gate metal or fixed charge, and the layer was put at the interface by hand. The potentials have no explicit long-range electrostatics. PET-MAD's energies favour large dipoles more than r²SCAN's do, so it probably exaggerates differences between layers. The slab's free faces can set its gap. The melt's height is fixed by an assumed volume for each oxide, which the added thickness mostly repeats.", "note": "This is one small glass. Its step scatters from glass to glass by 0.6 to 1.2 V, depending on the layer, so only the mean of many is a prediction. A state's shares are as the DFT code divides it among the atoms, and another division would give other shares.", "zero_of_the_shifts": "The blank only adds HfO₂ to HfO₂, which should shift nothing, yet its vacuum step lies 0.26 ± 0.05 V from that of the stack with no layer, for an unknown cause. So the zero of these shifts is unsure by about that much, and those from the blank were mostly more negative than the measured ones.", "threshold_shift_of_all_cells_V": {"mean": -1.752, "standard_error": 0.116, "cells": 122, "mean_from_the_stack_with_no_layer": -1.481}, "r2SCAN": {"vacuum_step_hafnia_less_silica_eV": 0.746, "slab_gap_eV": 2.907, "highest_filled_state_shares": {"O": 0.92, "Si": 0.0, "Hf": 0.04, "Cs": 0.02, "Mg": 0.02}, "lowest_empty_state_shares": {"O": 0.68, "Si": 0.24, "Hf": 0.0, "Cs": 0.07, "Mg": 0.0}, "threshold_shift_V": -2.317, "largest_force_left_eV_per_angstrom": 0.177, "dopants": {"Cs": {"effective_coordination_number": 5.88, "oxygen_bond_angstrom": 3.134, "share_of_its_oxygens_on_Si": 0.52, "share_of_its_oxygens_on_Hf": 0.48}, "Mg": {"effective_coordination_number": 4.51, "oxygen_bond_angstrom": 2.041, "share_of_its_oxygens_on_Si": 0.0, "share_of_its_oxygens_on_Hf": 1.0}}, "Si_O_Si_bridges": 48, "oxygens_on_one_Si": 1, "O_O_bonds": 0}, "structure_from_the_learned_potentials": {"cell_angstrom": [10.5, 10.5, 30.0], "elements": "O Si Si O O Si Si O O Si O O O O O O Si Si O O O O O Si O O O O O Si O O Si Si Si O O O O O Si O Si O O Si O Si O O O O O O Si Si Si O Si O Si O O O O O Si Si Si O O O O O O O Hf O O Hf Hf O Hf O Hf O O Hf O O O Hf O O Hf O Hf O O Hf O O O O Hf O O O Hf Hf O O O Hf O Hf O Hf O O O Hf O Hf O Hf O O O Hf O O Hf O O Hf O Hf O O O Hf O O Cs Mg O O Cs O Cs O Cs Cs Cs Mg O", "tags": "0111011010010010000011001111000001011000110100110100011000110100110110001221211212112121121222211112112222122112222121112112211212111221221121221111111111111", "positions_angstrom": [[3.617, 1.126, 7.415], [0.51, 0.893, 11.513], [8.105, 0.674, 11.892], [8.062, 0.795, 10.28], [2.63, 7.328, 5.588], [6.978, 5.735, 11.64], [3.2, 1.449, 11.539], [6.095, 4.151, 5.825], [7.367, 6.937, 12.708], [1.507, 3.139, 6.211], [9.418, 0.23, 6.042], [2.023, 8.383, 9.979], [2.141, 4.634, 5.972], [0.182, 6.115, 6.034], [6.117, 2.888, 10.192], [10.441, 2.784, 5.879], [6.279, 2.517, 6.016], [1.749, 6.162, 6.364], [7.219, 9.412, 6.894], [8.988, 1.961, 7.965], [3.459, 10.414, 11.881], [9.615, 1.098, 12.376], [2.459, 2.173, 5.314], [8.832, 9.543, 6.995], [6.368, 4.356, 12.34], [4.234, 8.314, 11.138], [8.595, 7.931, 10.641], [2.06, 7.872, 12.523], [9.32, 8.074, 6.598], [2.61, 7.685, 8.684], [4.846, 8.746, 6.355], [6.202, 2.205, 7.614], [6.778, 5.261, 6.816], [8.395, 8.17, 12.248], [9.443, 6.507, 6.97], [0.086, 1.324, 9.989], [6.996, 1.754, 12.447], [1.699, 2.822, 7.806], [9.465, 6.393, 8.602], [7.808, 2.2, 5.564], [0.637, 7.017, 12.57], [5.829, 6.305, 10.676], [3.26, 8.761, 6.132], [0.225, 6.482, 11.014], [5.09, 1.649, 5.299], [9.194, 1.832, 6.34], [3.046, 1.666, 9.932], [2.587, 9.007, 11.415], [9.324, 9.931, 8.493], [8.338, 5.362, 10.818], [3.969, 6.852, 8.998], [2.619, 8.9, 7.609], [6.53, 4.688, 8.316], [1.08, 9.923, 11.573], [5.97, 2.845, 11.787], [3.077, 2.262, 8.442], [6.088, 8.315, 7.261], [6.265, 6.781, 6.771], [9.327, 6.537, 10.19], [1.7, 1.923, 12.06], [3.602, 1.123, 5.784], [4.404, 2.433, 12.111], [8.343, 5.433, 6.471], [1.749, 6.509, 7.972], [7.785, 9.67, 12.456], [9.818, 7.959, 12.992], [5.746, 3.326, 8.692], [9.252, 0.898, 9.165], [5.051, 7.559, 9.992], [5.972, 8.356, 8.894], [3.092, 10.142, 5.281], [4.138, 3.494, 8.542], [8.864, 5.916, 16.982], [0.18, 7.927, 22.695], [0.229, 9.678, 24.65], [9.413, 9.713, 20.922], [1.595, 9.677, 23.175], [9.087, 0.734, 18.934], [6.712, 2.699, 21.116], [6.844, 2.67, 23.194], [2.335, 6.201, 19.028], [5.432, 0.925, 22.705], [7.867, 2.618, 19.333], [4.265, 2.582, 20.265], [9.435, 4.421, 24.286], [4.134, 10.0, 20.28], [8.287, 9.674, 24.715], [0.172, 4.166, 20.623], [1.178, 8.014, 18.926], [7.955, 4.42, 22.907], [9.054, 4.579, 19.363], [6.843, 6.171, 23.193], [3.03, 9.675, 24.71], [8.289, 6.174, 24.715], [1.594, 2.676, 23.172], [6.602, 9.702, 21.121], [2.608, 9.539, 19.034], [9.386, 2.517, 20.697], [1.046, 4.567, 18.765], [6.847, 9.672, 23.189], [1.434, 9.67, 21.005], [6.542, 4.321, 18.947], [5.473, 2.67, 24.666], [5.428, 4.42, 22.707], [1.593, 6.177, 23.175], [2.71, 7.927, 22.891], [8.855, 7.541, 19.476], [7.958, 7.922, 22.902], [9.434, 7.923, 24.285], [5.302, 4.32, 20.553], [6.432, 8.247, 18.902], [5.429, 7.916, 22.706], [8.288, 2.67, 24.719], [9.436, 0.924, 24.284], [5.474, 6.168, 24.666], [10.192, 1.268, 17.271], [0.178, 4.425, 22.694], [5.363, 1.029, 20.585], [9.619, 0.1, 15.955], [6.076, 6.547, 17.05], [0.231, 2.676, 24.651], [9.932, 4.381, 17.52], [0.518, 2.979, 16.498], [4.177, 4.424, 24.287], [5.473, 9.672, 24.656], [7.411, 6.274, 18.429], [0.997, 6.149, 20.97], [2.712, 0.924, 22.889], [6.514, 1.121, 18.974], [4.177, 7.923, 24.287], [2.988, 6.313, 17.22], [6.282, 6.258, 20.925], [0.078, 0.806, 20.522], [2.708, 4.429, 22.891], [0.23, 6.174, 24.652], [10.442, 8.021, 20.556], [0.183, 0.93, 22.693], [4.178, 0.923, 24.286], [1.208, 0.604, 18.652], [1.356, 2.614, 21.042], [7.96, 0.923, 22.899], [5.373, 8.12, 20.574], [3.031, 2.675, 24.702], [3.031, 6.177, 24.707], [9.52, 3.695, 13.987], [4.542, 7.593, 17.611], [3.658, 5.121, 19.957], [8.664, 2.793, 17.425], [3.969, 6.237, 14.537], [0.886, 5.802, 13.522], [3.379, 2.92, 17.546], [3.603, 9.348, 17.38], [0.407, 8.025, 15.998], [2.567, 4.821, 10.878], [6.654, 10.19, 16.275], [7.936, 9.528, 19.626], [3.712, 7.685, 19.523]]}, "structure_after_r2SCAN": {"cell_angstrom": [10.5, 10.5, 30.0], "elements": "O Si Si O O Si Si O O Si O O O O O O Si Si O O O O O Si O O O O O Si O O Si Si Si O O O O O Si O Si O O Si O Si O O O O O O Si Si Si O Si O Si O O O O O Si Si Si O O O O O O O Hf O O Hf Hf O Hf O Hf O O Hf O O O Hf O O Hf O Hf O O Hf O O O O Hf O O O Hf Hf O O O Hf O Hf O Hf O O O Hf O Hf O Hf O O O Hf O O Hf O O Hf O Hf O O O Hf O O Cs Mg O O Cs O Cs O Cs Cs Cs Mg O", "tags": "0111011010010010000011001111000001011000110100110100011000110100110110001221211212112121121222211112112222122112222121112112211212111221221121221111111111111", "positions_angstrom": [[3.617, 1.126, 7.415], [0.513, 0.911, 11.519], [8.12, 0.676, 11.909], [8.075, 0.794, 10.292], [2.63, 7.328, 5.588], [6.988, 5.733, 11.629], [3.206, 1.439, 11.527], [6.095, 4.151, 5.825], [7.384, 6.931, 12.689], [1.507, 3.139, 6.211], [9.418, 0.23, 6.042], [2.019, 8.396, 9.966], [2.141, 4.634, 5.972], [0.182, 6.115, 6.034], [6.124, 2.876, 10.18], [10.441, 2.784, 5.879], [6.279, 2.517, 6.016], [1.749, 6.162, 6.364], [7.219, 9.412, 6.894], [8.988, 1.961, 7.965], [3.458, 10.406, 11.87], [9.629, 1.098, 12.398], [2.459, 2.173, 5.314], [8.832, 9.543, 6.995], [6.364, 4.353, 12.311], [4.218, 8.306, 11.124], [8.63, 7.93, 10.641], [2.055, 7.898, 12.525], [9.32, 8.074, 6.598], [2.61, 7.685, 8.684], [4.846, 8.746, 6.355], [6.202, 2.205, 7.614], [6.778, 5.261, 6.816], [8.414, 8.162, 12.247], [9.443, 6.507, 6.97], [0.085, 1.332, 9.99], [7.001, 1.751, 12.435], [1.699, 2.822, 7.806], [9.465, 6.393, 8.602], [7.808, 2.2, 5.564], [0.652, 7.016, 12.601], [5.848, 6.309, 10.657], [3.26, 8.761, 6.132], [0.251, 6.476, 11.026], [5.09, 1.649, 5.299], [9.194, 1.832, 6.34], [3.052, 1.651, 9.92], [2.574, 9.013, 11.411], [9.324, 9.931, 8.493], [8.344, 5.36, 10.8], [3.969, 6.852, 8.998], [2.619, 8.9, 7.609], [6.53, 4.688, 8.316], [1.077, 9.939, 11.557], [5.981, 2.836, 11.78], [3.077, 2.262, 8.442], [6.088, 8.315, 7.261], [6.265, 6.781, 6.771], [9.36, 6.531, 10.203], [1.716, 1.926, 12.053], [3.602, 1.123, 5.784], [4.421, 2.408, 12.103], [8.343, 5.433, 6.471], [1.749, 6.509, 7.972], [7.815, 9.666, 12.449], [9.828, 7.959, 13.011], [5.746, 3.326, 8.692], [9.254, 0.898, 9.176], [5.052, 7.558, 9.996], [5.972, 8.356, 8.894], [3.092, 10.142, 5.281], [4.138, 3.494, 8.542], [7.52, 7.747, 17.334], [-1.19, 9.765, 23.055], [-1.142, 11.516, 25.01], [8.071, 11.507, 21.319], [0.224, 11.515, 23.535], [7.621, 2.46, 19.276], [5.368, 4.532, 21.461], [5.473, 4.508, 23.554], [0.973, 8.01, 19.328], [4.062, 2.763, 23.065], [6.444, 4.448, 19.652], [2.861, 4.426, 20.803], [8.065, 6.259, 24.646], [2.775, 11.829, 20.634], [6.917, 11.512, 25.075], [-1.215, 5.997, 20.969], [-0.187, 9.831, 19.252], [6.584, 6.258, 23.267], [7.648, 6.401, 19.675], [5.473, 8.009, 23.553], [1.66, 11.513, 25.069], [6.919, 8.012, 25.075], [0.224, 4.514, 23.532], [5.24, 11.553, 21.462], [1.237, 11.352, 19.418], [8.021, 4.328, 20.967], [-0.36, 6.42, 19.095], [5.476, 11.51, 23.549], [0.08, 11.485, 21.352], [5.152, 6.142, 19.288], [4.103, 4.508, 25.026], [4.058, 6.258, 23.067], [0.223, 8.015, 23.535], [1.339, 9.765, 23.251], [7.527, 9.316, 19.871], [6.588, 9.76, 23.262], [8.063, 9.761, 24.645], [3.932, 6.156, 20.923], [5.098, 10.066, 19.285], [4.059, 9.754, 23.066], [6.918, 4.508, 25.079], [8.065, 2.762, 24.644], [4.104, 8.007, 25.026], [8.807, 3.035, 17.686], [-1.192, 6.264, 23.054], [3.987, 2.872, 20.96], [8.455, 1.888, 16.259], [4.729, 8.377, 17.438], [-1.14, 4.514, 25.011], [8.532, 6.166, 17.84], [-0.829, 4.712, 16.906], [2.806, 6.262, 24.647], [4.103, 11.511, 25.016], [6.069, 8.084, 18.835], [-0.331, 7.972, 21.316], [1.342, 2.762, 23.249], [4.99, 3.088, 19.254], [2.806, 9.761, 24.647], [1.625, 8.157, 17.517], [4.916, 8.092, 21.253], [-1.321, 2.623, 20.904], [1.338, 6.267, 23.251], [-1.141, 8.012, 25.012], [9.13, 9.83, 20.928], [-1.188, 2.768, 23.053], [2.808, 2.761, 24.646], [-0.192, 2.42, 19.048], [-0.042, 4.464, 21.386], [6.59, 2.761, 23.259], [4.002, 9.967, 20.935], [1.661, 4.514, 25.062], [1.661, 8.015, 25.066], [9.37, 3.901, 14.093], [3.164, 9.44, 17.949], [2.338, 6.914, 20.16], [7.282, 4.564, 17.759], [3.387, 7.017, 15.364], [0.947, 5.785, 13.505], [1.943, 4.586, 18.104], [2.218, 11.216, 17.75], [-0.741, 9.783, 16.21], [2.798, 4.943, 11.242], [5.301, 12.047, 16.829], [6.623, 11.244, 20.047], [2.338, 9.508, 19.88]]}, "run_times": ["melt and quench of 2 cells with the learned potential PET-MAD, 64 runs (157 atoms): 2,923 to 5,324 s each on 4 vCPUs (AMD EPYC, Intel Xeon).", "r²SCAN relaxation, 126 runs (157 atoms): 111 to 1,093 s each on 16 vCPUs (AMD EPYC, Intel Xeon).", "HSE06 single point, 4 runs (157 atoms): 379 to 848 s each on 16 vCPUs (AMD EPYC, Intel Xeon)."]}